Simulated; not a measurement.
{"formula": "ZnGeAs2", "space_group": "I-42d", "property": "an insulator's gap by self-consistent GW, the same whatever the starting functional", "method": {"name": "QSGW, starting from the crystal as relaxed in r²SCAN", "program": "VASP 6.6.1; our DFT code", "as_run": ["QSGW, by VASP on top of our DFT code's G₀W₀, on the structure that r²SCAN relaxed in our DFT code, without spin–orbit coupling or phonons. Starting from HSE06, the levels and orbitals are iterated in both G and the screening."], "by_quantity": ["band gap, least direct gap: QSGW"], "in_general": "Quasiparticle self-consistent GW iterates the levels and orbitals until they reproduce themselves, so it doesn't depend on the starting functional. Its screening lacks the attraction between electrons and holes and is too weak, so its gaps were 0.55 eV wider than measured ones on average over 154 crystals (Großmann and colleagues, 2025). Spin–orbit coupling and phonons, which both narrow gaps, are left out. Our DFT code calculates the first step and VASP the further cycles. Our own scripts extrapolate the first step in plane waves and k-points, add the cycles' change, corrected for their coarse mesh, and interpolate onto denser bands."}, "notes": ["QSGW, by VASP on top of our DFT code's G₀W₀, on the structure that r²SCAN relaxed in our DFT code, without spin–orbit coupling or phonons. Starting from HSE06, the levels and orbitals are iterated in both G and the screening."], "values": {"band_gap_by_QSGW_in_eV": 1.29, "least_direct_gap_by_QSGW_in_eV": 1.29}, "structure": {"cell": {"a": 5.672, "c": 11.203}, "sites": [["Zn", "4a", 0, 0, 0], ["Ge", "4b", 0, 0, 0.5], ["As", "8d", 0.2509, 0.25, 0.125]], "relaxed_in": "r²SCAN", "starting_structure": "a measured one from the Crystallography Open Database"}, "notes_on_the_results": {"notes": ["Band gap by QSGW: 1.29 eV, direct, at Γ.", "Between the two edge states HSE06 gives a gap of 1.04 eV, one step of GW from it gives 1.23 and QSGW gives 1.29."], "on_the_method": {"caveats": ["The numerical error is about ±0.09 eV, its largest part from the first step's extrapolations."], "uncertainty_of_the_calculation": {"band gap": "0.09 eV"}}}, "run_times": {"this_calculation": ["Our DFT code, G₀W₀@HSE06 quasiparticle energies with their ground state (8 atoms, 32 k-points, 465 bands, 100 eV screening cutoff): 29 min on 4 vCPUs (Intel Xeon).", "Our DFT code, G₀W₀@HSE06 quasiparticle energies with their ground state (8 atoms, 75 k-points, 465 bands, 100 eV screening cutoff): 8.0 min on 16 vCPUs (Intel Xeon).", "Our DFT code, G₀W₀@r²SCAN quasiparticle energies with their ground state, 4 runs (8 atoms, 4 k-points): from 27 s (465 bands, 100 eV screening cutoff) to 19 min (1,780 bands, 260 eV screening cutoff) on 4 vCPUs (Intel Xeon), summing to 25 min.", "Our DFT code, r²SCAN single point with band energies (8 atoms, 147 k-points, bands at 11 k-points): 25 s on 4 vCPUs (Intel Xeon)."]}}